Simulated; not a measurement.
{"formula": "Tl2(SeH)Cl", "space_group": "P2_1/m", "property": "orbital make-up of the electronic states", "method": {"name": "r²SCAN+rVV10, with Löwdin's projections of the states", "program": "our DFT code", "known_error": "In our tests on 61 crystals, our DFT code and VASP agreed within 0.05 eV on a centre and 1 point on a share nine times in ten, but another choice of orbitals often changes a share by 10 to 60% of itself, and typically moves a centre by 0.1 eV, or by 0.3 for an early metal's d and 0.7 for a metal's p."}, "notes": ["Our DFT code projects the states on free atoms' orbitals, made orthogonal by Löwdin's method, and our own script averages over energy, so counts and shares are approximate.", "A shell's centre is the mean energy of the middle 80% of its filled states, over all its element's atoms, and its marks are the means around their 10% and 90% points. Its count includes its share of the bonds, so a formally empty shell has one too.", "The shares of the highest filled and the lowest empty state are means over any states that are degenerate with them. Those within 0.3 eV can differ, since a flatter band nearby can outweigh that state.", "The rest of the states lies in shells that aren't named, such as most elements' outer s, or in no orbital, as between the atoms.", "These states are calculated without spin–orbit coupling, which would split Se 4p and Tl 6p.", "The remaining notes are on the crystal's structure and ground state.", "Without spin–orbit coupling, the gap in r²SCAN+rVV10 of a halide of Tl or Pb is typically about 10% too narrow.", "With spin–orbit coupling a gap in r²SCAN+rVV10 is usually too narrow, so it needn't be nearer the real one than the gap without."], "caution": "The crystal's structure or ground state is in some doubt; see the notes after the results.", "values": {"filled_shells": {"Tl 6s": {"electrons_per_atom": 1.9, "centre_eV": -4.3, "lower_mark_eV": -6.0, "upper_mark_eV": -0.9}, "Tl 6p": {"electrons_per_atom": 0.9, "centre_eV": null, "lower_mark_eV": null, "upper_mark_eV": -0.9}, "H 1s": {"electrons_per_atom": 0.6, "centre_eV": -4.88, "lower_mark_eV": -6.1, "upper_mark_eV": -3.4}, "Se 4p": {"electrons_per_atom": 4.4, "centre_eV": -2.26, "lower_mark_eV": -5.6, "upper_mark_eV": -0.4}, "Cl 3p": {"electrons_per_atom": 5.4, "centre_eV": -2.66, "lower_mark_eV": -4.5, "upper_mark_eV": -1.7}}, "shares_within_0.3_eV_of_the_valence_band_top_percent": {"Se 4p": 56, "Tl 6s": 23, "Cl 3p": 10, "Tl 6p": 9, "the rest": 1}, "shares_within_0.3_eV_of_the_conduction_band_bottom_percent": {"Tl 6p": 73, "Se 4p": 8, "H 1s": 4, "Cl 3p": 2, "Tl 6s": 1, "the rest": 12}, "shares_of_the_highest_filled_state_percent": {"Se 4p": 45, "Tl 6s": 29, "Cl 3p": 18, "Tl 6p": 7, "the rest": 1}, "shares_of_the_lowest_empty_state_percent": {"Tl 6p": 76, "Se 4p": 6, "H 1s": 4, "Cl 3p": 1, "the rest": 14}}, "structure": {"cell": {"a": 6.761, "b": 4.901, "c": 8.496, "beta": 113.43}, "sites": [["Tl", "2e", 0.1316, 0.25, 0.4352], ["Tl", "2e", 0.6888, 0.25, 0.9101], ["H", "2e", 0.6131, 0.25, 0.2036], ["Se", "2e", 0.5574, 0.25, 0.3547], ["Cl", "2e", 0.0729, 0.25, 0.8306]], "relaxed_in": "r²SCAN+rVV10", "starting_structure": "a calculated one from the Alexandria database"}, "ground_state": {"method": "r²SCAN+rVV10", "program": "our DFT code", "energy_above_hull_meV_per_atom": 36, "magnetic_order": "none"}, "notes_on_the_results": {"notes": ["Part of Tl 6p lies far down, among the s bands, which pull its lower mark down to −13.9 eV, and can pull its centre too, which comes out at −4.26 eV, so neither is given as a value.", "Energies are from the valence-band top, and states are counted down to −12 eV, or −17 for Tl 6s, Tl 6p, Se 4p and Cl 3p. A shell may have gaps between its marks, so its centre is a mean and needn't be a level. Weight in a distant band can pull a mark far out, and the centre too.", "The remaining notes are on the crystal's structure and ground state.", "The crystal's relaxation moved far from the starting structure."]}, "run_times": {"this_property": ["Our DFT code, r²SCAN+rVV10 single point with density of states (10 atoms, 80 k-points, 756-point k-mesh for the density of states): 15 s on 16 vCPUs (AMD EPYC)."]}}